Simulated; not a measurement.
{"formula": "Ni4Rh", "space_group": "I4/m", "property": "optical response and colour of a metal", "method": {"name": "r²SCAN", "program": "dft", "known_error": "In our tests on 21 metals, its reflectance near 633 nm missed the measured one by 4 percentage points in the median, but by 19 to 28 in copper, TiN and AuAl₂, and in an earlier test by 38 in VN."}, "notes": ["The spectrum is that of independent particles, without local fields or spin–orbit coupling. The free electrons' damping isn't calculated, but taken as 0.1 eV. The transitions between bands are smeared by 0.1 eV, and their lifetimes, which would smooth peaks and dips, are left out.", "A reflectance is a flat surface's at normal incidence, and the colour is that of its mirror reflection in daylight. They and ε are means over polarisations. The film is free-standing and has that mean ε, and the sunlight is AM1.5G. The sphere is far smaller than the wavelength, and a value for a range is a mean over photon energy.", "These are the figures of the magnetic order that is given, and can change much with that order. The plasma energy and colour can be far off if the moments are false.", "The lowest plasmon is taken as the first energy at which ε₁ rises through zero with an ε₂ under 2, or under 5 if that zero is sharp.", "The remaining notes are on the crystal's structure and ground state.", "r²SCAN can give a metal moments that are too large, or that the real one lacks, and can choose the wrong order."], "caution": "The crystal's structure or ground state is in some doubt; see the notes after the results.", "structure": {"cell": {"a": 5.64, "c": 3.554}, "sites": [["Ni", "8h", 0.1958, 0.4017, 0], ["Rh", "2a", 0, 0, 0]], "relaxed_in": "r²SCAN", "starting_structure": "a calculated one from the Alexandria database"}, "values": {"unscreened_plasma_energy_of_free_electrons_eV": 5.45, "polarisation_of_plasmon_and_onset": "none, as they are those of the mean ε", "lowest_plasmon_eV": null, "interband_onset_eV": null, "reflectance_percent": {"450 nm": 70, "550 nm": 68, "633 nm": 71, "650 nm": 71}, "permittivity_at_633_nm": {"ε1": -16, "ε2": 27}, "interband_ε2": {"0.5 eV": 96, "0.75 eV": 57, "1 eV": 54, "1.25 eV": 45, "1.5 eV": 38, "2 eV": 26, "3 eV": 12, "5 eV": 4.3}, "plasmonic_quality_−ε1/ε2_at_633_nm": 0.6, "colour_CIELAB": {"L*": 86, "a*": 2, "b*": -1, "C*": 2}, "sunlight_absorbed_by_an_opaque_piece_percent": 27, "daylight_through_a_10_nm_film_percent": 16, "width_of_hyperbolic_range_eV": 0.0, "absorption_of_a_small_sphere_in_water_um2_per_um3": {"400 to 700 nm": 11, "700 to 1350 nm": 3.0}, "mean_interband_ε2_from_800_to_2500_nm": 54}, "ground_state": {"method": "r²SCAN", "program": "dft", "energy_above_hull_meV_per_atom": 0, "magnetic_order": "ferromagnetic"}, "notes_on_the_results": {"notes": ["The free electrons' plasma energy is 5.45 eV (5.5 across c and 5.4 along c). The mean ε₁ first rises through zero at 8.50 eV, but with an ε₂ of 2.4 that is too damped to count as a plasmon. With such a loss a zero counts only if its width is under a fifth of its energy, and this one's width is 7.55 eV. The mean ε has no plasmon up to 24 eV.", "Up to 8 eV, the mean ε₂ of the transitions between bands has a local peak of 5.7 at 6.4 eV. It is already over 1 at 0.3 eV, the lowest energy that is looked at, so no onset is given.", "The absorption of a small sphere of it in water has no strong, clear peak between 0.5 and 5 eV, but rises to 121 μm² per μm³ by 5 eV. The sphere's plasmon needs ε₁ near −3.5 and a small ε₂.", "The remaining notes are on the crystal's structure and ground state.", "The ground state leaves out spin–orbit coupling, which is strong on Rh, and can change or remove the moments, and with them the order and any gap."]}, "run_times": {"this_property": ["r²SCAN single point with independent-particle optics (5 atoms, 2,048 k-points, 45 empty bands, spin-polarised): 26 min on 4 vCPUs (AMD EPYC)."]}}